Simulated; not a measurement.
{"formula": "RhIr", "space_group": "P4/mmm", "property": "Mössbauer parameters", "of": {"nucleus": "193Ir"}, "method": {"name": "r²SCAN", "program": "dft", "known_error": "These runs use's own PAW data, which differ from the ground state's."}, "notes": ["Spin–orbit coupling is left out, which can move the gradients at and beside Ir. In our tests it moved some heavy elements' by next to nothing, and Bi's in Bi₂Se₃ by over half."], "caution": "The crystal's structure or ground state is in some doubt; see the notes after the results.", "values": {"sites": {"Ir": {"isomer_shift_mm_per_s": 0.46, "quadrupole_splitting_mm_per_s": 0.27, "Vzz_1e21_V_per_m2": 1.75, "asymmetry": 0, "Vzz_axis": "along c"}}}, "structure": {"cell": {"a": 2.699, "c": 3.829}, "sites": [["Rh", "1a", 0, 0, 0], ["Ir", "1d", 0.5, 0.5, 0.5]], "relaxed_in": "r²SCAN", "starting_structure": "a calculated one from the Alexandria database"}, "ground_state": {"method": "r²SCAN", "program": "dft", "energy_above_hull_meV_per_atom": 14, "magnetic_order": "none"}, "notes_on_the_results": {"notes": ["The parameters are for atoms at rest. Velocities are for the γ ray of 73 keV. The splitting has the sign of eQVzz, for the ground level's tabulated quadrupole moment Q of +751 mb (Stone, IAEA, INDC(NDS)-0833, 2021).", "By Löwdin's projections in the DFT code, Ir's d orbitals hold 7.84 electrons, and dxy + dx²−y² − (dxz + dyz)/2 − dz² is −0.03, with z along the axis of Vzz. These counts move charge from anions to cations, so they compare only between sites with like neighbours, and to about 0.03 electron. A positive imbalance makes Vzz more positive, but uneven p orbitals, which aren't counted, often outweigh it.", "The isomer shift is against Ir metal, from the density at the nucleus by a straight line that is fitted to the measured shifts of 7 sites. So few sites make the known error itself unsure, and five of them are complex ions, which we calculated in salts of our own choice.", "The remaining notes are on the crystal's structure and ground state.", "Another structure of this formula, one from the Materials Project in space group R-3m, lies 11 meV per atom below the crystal."]}, "run_times": {"this_property": ["r²SCAN single point with electric field gradients (2 atoms, 35,322 k-points): 53 s on 4 vCPUs (Intel Xeon).", "r²SCAN single point with electric field gradients on a coarser k-mesh as a check (2 atoms, 13,230 k-points): 17 s on 4 vCPUs (Intel Xeon).", "r²SCAN single point (2 atoms, 6,936 k-points): 14 s on 4 vCPUs (Intel Xeon).", "Together these used 5.6 vCPU-minutes."]}}